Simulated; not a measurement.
{"formula": "Ti3Ir2Ge3", "space_group": "P-62m", "property": "magnetic ground state among collinear orders", "method": {"name": "r²SCAN", "program": "dft", "known_error": "On metals with no moment on V to Ni or in an f shell in our tests, it told rightly whether a magnet has a net moment or is an antiferromagnet in 4 of 7, gave moments to 7 of 18 that have no magnetic order, and made weak magnets' moments several times too large. Its competing phases and elements may have used any of our builds. Put on one zero, their energies agreed within 0.13 meV per atom in nine of ten, but about one magnetic run in fifty ended in another state."}, "notes": ["The moments are spins alone, and a site's is that within a sphere whose radius is about 0.4 of its atom's shortest bond.", "The values with spin–orbit coupling rest on a further run, with no atom moved and the spins started along c. All the others leave it out."], "caution": "Some of these results are doubtful; see the notes after them.", "structure": {"cell": {"a": 7.089, "c": 2.917}, "sites": [["Ti", "3f", 0.3448, 0, 0], ["Ir", "2d", "1/3", "2/3", 0.5], ["Ge", "3g", 0.7127, 0, 0.5]], "relaxed_in": "r²SCAN", "starting_structure": "a calculated one from the Alexandria database"}, "values": {"magnetic_order": "ferrimagnetic", "kind_of_order_is_decided_in_this_method": false, "net_moment_μB_per_formula_unit": 0.4, "magnetisation_T": 0.037, "site_moments_μB": {"Ti": [0.31, -0.3]}, "spin_polarisation_at_fermi_level_percent": -1, "with_spin_orbit": {"sizes_of_spin_moments_μB": {"Ti": 0.3}, "net_spin_moment_μB_per_formula_unit": 0.39}, "without_it_on_the_same_k_points": {"sizes_of_spin_moments_μB": {"Ti": 0.31}, "net_spin_moment_μB_per_formula_unit": 0.4}, "list_of_orders": [{"order": "the ground state's order (spins opposed in 2/3 of the Ti–Ti pairs at 4.02 Å and 2/3 at 4.24 Å)", "energy_meV_per_magnetic_atom": -6.3}, {"order": "parallel spins", "energy_meV_per_magnetic_atom": 0}, {"order": "spins opposed in 2/3 of the Ti–Ti pairs at 4.02 Å and none at 4.24 Å", "energy_meV_per_magnetic_atom": 0.5}, {"order": "no moments", "energy_meV_per_magnetic_atom": 7.3}]}, "ground_state": {"method": "r²SCAN", "program": "dft", "energy_above_hull_meV_per_atom": 67}, "notes_on_the_results": {"notes": ["By their coarse meshes of k-points, the list's energies can be several meV off.", "The polarisation is averaged over about 0.1 eV, and is negative since it favours the minority spin.", "The magnetic order is undecided, since most of the net moment is that of Ti spins, alone or in chains or layers, on which the other spins' couplings largely cancel, and no order was obtained that differs only in that these alternate. The values are for the one that ends lowest. Spins are parallel out to 2.92 Å, and opposed in 2/3 of the Ti–Ti pairs at 4.02 Å and in 2/3 at 4.23 Å. DFT often gives a metal weak moments that the real one lacks, so this one's may not be real.", "This is the lowest state found from seven collinear starts. The list's distances and energies, per Ti, are from rougher runs with fewer k-points, on the structure relaxed from parallel spins. With the two compared states relaxed and with the full k-points, this state lies 6.1 meV per Ti below parallel spins."]}}